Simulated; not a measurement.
{"formula": "NaY(PO4)F", "space_group": "C2/m", "property": "point defect", "of": {"defect": "interstitial O"}, "method": {"name": "HSE06 supercell at one k-point, with the atoms held where r²SCAN left them after a search in PBEsol, and corrected for its size", "program": "VASP 6.6.1, with our DFT code for the band gap and the permittivities, and pydefect 0.10.1 for the correction"}, "notes": ["Charges from +2 to −2 were calculated, in a supercell of 64 atoms whose images lie 9.5 Å apart. There, at one mean-value k-point, away from Γ, VASP relaxed 24 defect structures with PBEsol, and then, with r²SCAN, the best at each charge that the defect held. A relaxation stops, often at its first step in the second functional, once it is predicted to gain under 4 meV more in the first or 8 meV in the second, and that gain is counted. One that runs out of steps may have up to 50 meV left. The size correction (after Kumagai and Oba) uses a static permittivity of 8.4 to 12.1 by axis.", "Each charge's spin was chosen at a k-point that splits degenerate levels, and in PBEsol unless another came close there, so a higher one may be the true one. Only its likeliest places were calculated, so a lower one may have been missed. Only the nearest neighbours are listed, so longer bonds may be left out.", "The remaining notes are on the crystal's structure and ground state.", "The gap in r²SCAN is typically 20 to 30% too narrow, by our tests."], "caution": "Some of these results are doubtful; see the notes after them.", "values": {"host_band_gap_eV": 7.52, "stable_charges": [2, 1, 0, -2], "transition_levels": [{"charges": "+2/+1", "above_valence_band_eV": 0.74, "below_conduction_band_eV": 6.78}, {"charges": "+1/0", "above_valence_band_eV": 1.12, "below_conduction_band_eV": 6.4}, {"charges": "0/-2", "above_valence_band_eV": 3.74, "below_conduction_band_eV": 3.78}]}, "structure": {"cell": {"a": 8.916, "b": 6.936, "c": 6.472, "beta": 105.99}, "sites": [["Na", "4g", 0, 0.205, 0], ["Y", "4i", 0.2172, 0, 0.6175], ["P", "4i", 0.346, 0, 0.2233], ["O", "4i", 0.2411, 0, 0.992], ["O", "4i", 0.4821, 0, 0.7744], ["O", "8j", 0.1938, 0.3243, 0.6544], ["F", "4i", 0.0192, 0, 0.3096]], "relaxed_in": "r²SCAN", "starting_structure": "a calculated one from the Materials Project"}, "ground_state": {"method": "r²SCAN", "program": "our DFT code", "energy_above_hull_meV_per_atom": 2, "magnetic_order": "none"}, "notes_on_the_results": {"notes": ["VASP then ran HSE06 on five of the defect's structures and on the perfect cell, with the atoms held. Those are the states that were stable in r²SCAN or might become so, and the hybrid hasn't tested any other charge. The valence-band top is the perfect cell's highest level, moved by r²SCAN's step from its k-point to the true top, and the gap of 7.5 eV is HSE06's by our DFT code.", "As the Fermi level rises through the gap, the defect's charge goes from +2 to +1, then 0, then −2. (+2/+1) lies 0.74 eV above the valence-band top and 6.78 eV below the conduction-band bottom. (+1/0) lies 1.12 eV above the valence-band top and 6.40 eV below the conduction-band bottom. (0/−2) lies 3.74 eV above the valence-band top and 3.78 eV below the conduction-band bottom. It takes more than one electron at once (negative U), and there the charge −1 lies 0.17 eV higher.", "Counting from the valence-band top, the study from r²SCAN's energies, in the same gap, has (+2/+1) at 0.59 eV; (+1/0) at 1.20 eV; (0/−2) at 3.64 eV.", "At a charge of −2, it has 1 P at 1.62 Å, 2 Na at 2.28 to 2.43 Å and 1 Y at 2.31 Å, and 2 O atoms have moved 0.7 Å away from it. At a charge of 0, it has 1 O at 1.49 Å. At a charge of +1, with one unpaired electron and 61% of the atoms' spin on one O, it has 1 O at 1.38 Å. At a charge of +2, it has 2 O at 1.44 to 1.47 Å, and one O atom has moved 0.9 Å towards it.", "At a charge of +1, HSE06 leaves a force of 1.9 eV/Å, net of any in the perfect cell, on an atom, so that state might gain up to some tenths of an eV by relaxing.", "In the study in r²SCAN, the last hole at a charge of +2 and +1 is bound hardly more deeply, if at all, than one that traps itself in the perfect crystal, which gains 1.09 eV with its self-interaction avoided. So it may belong or pass to the host, and those charges may not be stable. HSE06 often makes so wide a gap too narrow, by a few tenths of an eV or, in the widest, by over 2 eV, so levels may lie further from one edge or both than is given, and one just inside the true gap may be missed."], "on_the_method": {"known_error": "This sort of defect wasn't checked systematically, but donors' levels deeper than 0.1 eV were 0.3 eV from measured ones on average, and anion vacancies' 0.5 eV."}}, "run_times": {"this_property": ["Our DFT code, r²SCAN single point (16 atoms, 48 k-points): 9 s on 4 vCPUs (Intel Xeon).", "Our DFT code, HSE06 single point with band energies (16 atoms, 30 k-points, bands at 2 k-points): 37 s on 16 vCPUs (Intel Xeon).", "Our DFT code, r²SCAN single point with band energies (16 atoms, 100 k-points, bands at 4 k-points): 13 s on 4 vCPUs (Intel Xeon).", "Our DFT code, r²SCAN DFPT Γ-point phonons, permittivity and Born charges with their ground state (16 atoms, 48 k-points, further k-points of its own for the field's response): 28 s on 16 vCPUs (AMD EPYC).", "pydefect, finite-size charge corrections, 25 runs: 2 to 4 s each on 4 vCPUs, summing to 59 s.", "Its runs, timed or not, include those on the perfect crystal, and the semilocal search for the defect's structures."]}}